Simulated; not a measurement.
{"formula": "BaRu2O8", "space_group": "C2/m", "property": "Mössbauer parameters", "of": {"nucleus": "99Ru"}, "method": {"name": "r²SCAN", "program": "dft", "known_error": "In our tests its isomer shifts missed 11 measured ones by 0.06 mm/s on average, of a range of 1.9."}, "notes": ["The parameters are for atoms at rest. Velocities are for the γ ray of 89.4 keV. The coupling is eQVzz, for the excited level's tabulated quadrupole moment Q of +231 mb (Stone, IAEA, INDC(NDS)-0833, 2021).", "The hyperfine field rests on the calculated magnetic order, leaves out its orbital and dipolar parts, which can be as large, and isn't given as a value. In our tests on two oxides, with parallel spins, it was 0.9 and 2.9 times the measured one.", "The isomer shift is against Ru metal, from the density at the nucleus by a straight line that is fitted to the measured shifts of 11 sites. Four of those are complex ions, which we calculated in salts of our own choice. We haven't compared this nucleus's calculated couplings with measured ones.", "The gradients are those of the magnetic state, whose order, uneven filling of the orbitals or slight distortion can give a site a gradient or an asymmetry that the structure's symmetry forbids.", "The gradient at Ru depends on how its open d shell is filled, which spin–orbit coupling, left out here, can change. In our tests on four salts of Fe with nearly degenerate d orbitals, the splittings were mostly 1.6 to 3 times too large.", "The remaining notes are on the crystal's structure and ground state.", "Without a U, r²SCAN can turn an insulating oxide or halide with moments into a metal.", "r²SCAN can give a metal moments that are too large, or that the real one lacks, and can choose the wrong order."], "caution": "The crystal's structure or ground state is in some doubt; see the notes after the results.", "structure": {"cell": {"a": 10.806, "b": 5.318, "c": 6.742, "beta": 111.63}, "sites": [["Ba", "2a", 0, 0, 0], ["Ru", "4i", 0.2115, 0, 0.694], ["O", "4i", 0.1666, 0, 0.4193], ["O", "4i", 0.3828, 0, 0.8186], ["O", "8j", 0.1442, 0.2507, 0.7802]], "relaxed_in": "r²SCAN", "starting_structure": "a calculated one from the Alexandria database"}, "values": {"sites": {"Ru": {"isomer_shift_mm_per_s": 0.75, "quadrupole_coupling_mm_per_s": -0.53, "Vzz_1e21_V_per_m2": -6.78, "asymmetry": 0.56, "Vzz_axis": "at 86° to its shortest bond (to O)", "contact_hyperfine_field_T": null}}}, "ground_state": {"method": "r²SCAN", "program": "dft", "energy_above_hull_meV_per_atom": 100, "magnetic_order": "ferromagnetic", "kind_of_order_is_decided_in_this_method": false}, "notes_on_the_results": {"notes": ["At Ru the calculation gives a contact hyperfine field of −17.0 T, counted as positive along the crystal's net spin moment.", "By Löwdin's projections, Ru's d orbitals hold 5.88 electrons, and dxy + dx²−y² − (dxz + dyz)/2 − dz² is −0.07, with z along the axis of Vzz. These counts move charge from anions to cations, so they compare only between sites with like neighbours, and to about 0.03 electron. A positive imbalance makes Vzz more positive, but uneven p orbitals, which aren't counted, often outweigh it.", "The remaining notes are on the crystal's structure and ground state.", "The magnetic order is undecided, since the lowest states are too close to rank with confidence.", "The ground state leaves out spin–orbit coupling, which is strong on Ru, and can change or remove the moments, and with them the order and any gap."]}, "run_times": {"this_property": ["r²SCAN single point with electric field gradients, 2 runs (11 atoms, spin-polarised): 30 s (480 k-points) and 49 s (1,056 k-points) on 16 vCPUs (AMD EPYC).", "r²SCAN single point (11 atoms, 540 k-points, spin-polarised): 40 s on 16 vCPUs (AMD EPYC).", "Together these used 32 vCPU-minutes."]}}